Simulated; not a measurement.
{"formula": "CsZnScTe3", "space_group": "Cmcm", "property": "effective masses", "method": {"name": "r²SCAN+rVV10 without spin–orbit coupling or phonons, as the bare bands' conductivity masses, averaged over each edge's carriers at 300 K", "program": "The DFT code and BoltzTraP2 26.3.1", "known_error": "In our tests against HSE06 with spin–orbit coupling, r²SCAN's mean masses were 8% off for the electrons of 12 semiconductors and 13% off for the holes of nine, which were mostly too light."}, "notes": ["A carrier's mass is the harmonic mean over directions.", "The distance to the next band is the least at one k-point, among the states within 0.1 eV of the edge.", "Spin–orbit coupling on its heavy atoms can change the masses markedly.", "The remaining notes are on the crystal's structure and ground state.", "The gap in r²SCAN+rVV10 is typically 20 to 30% too narrow, by our tests.", "With spin–orbit coupling a gap in r²SCAN+rVV10 is usually too narrow, so it needn't be nearer the real one than the gap without."], "structure": {"cell": {"a": 4.257, "b": 16.747, "c": 11.245}, "sites": [["Cs", "4c", 0, 0.2525, 0.25], ["Zn", "4c", 0, 0.539, 0.25], ["Sc", "4a", 0, 0, 0], ["Te", "4c", 0, 0.9415, 0.25], ["Te", "8f", 0, 0.3822, 0.5491]], "relaxed_in": "r²SCAN+rVV10", "starting_structure": "a calculated one, made by putting other elements into a structure from the Materials Project or the Crystallography Open Database and relaxing it with the learned potential PET-OMat"}, "values": {"electron_mass_mₑ": 0.8, "electron_masses_by_direction_mₑ": {"along a": 0.32, "along c": 1.9, "along b": 16}, "electron_density_of_states_mass_mₑ": 2.0, "effective_density_of_conduction_states_at_300_K_per_cm3": 7.1e+19, "conduction_bottom_at": "Γ", "distance_to_the_next_conduction_band_eV": 0.04, "hole_mass_mₑ": 0.39, "hole_masses_by_direction_mₑ": {"along a": 0.17, "along c": 0.78, "along b": 3.2}, "hole_density_of_states_mass_mₑ": 0.66, "effective_density_of_valence_states_at_300_K_per_cm3": 1.4e+19, "valence_top_at": "Γ", "distance_to_the_next_valence_band_eV": 0.08}, "ground_state": {"method": "r²SCAN+rVV10", "program": "dft", "energy_above_hull_meV_per_atom": 0, "magnetic_order": "none"}, "run_times": {"this_property": ["r²SCAN+rVV10 single point with band energies, 6 runs (12 atoms, 24 k-points): from 8 s (bands at 34 k-points) to 45 s (bands at 320 k-points) on 16 vCPUs (Intel Xeon), summing to 2.5 min.", "BoltzTraP2, band interpolation and Boltzmann transport (12 atoms, 6 bands, 701 irreducible k-points): 11 s on 4 vCPUs (AMD EPYC).", "Together these used 42 vCPU-minutes."]}}